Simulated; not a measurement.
{"formula": "K3Y(PO4)2", "space_group": "P-3m1", "property": "relaxed structure and formation energy", "method": {"name": "r²SCAN", "program": "dft", "known_error": "On oxides and halides in our tests, it missed measured formation enthalpies by 0.07 eV per atom and volumes by 1% on average. Its competing phases and elements may have used any of our builds. Put on one zero, their energies agreed within 0.13 meV per atom in nine of ten, but about one magnetic run in fifty ended in another state."}, "notes": ["A learned potential took the relaxation's first steps, and DFT finished it. No distortion of lower symmetry was looked for, except any that an order of spins or orbitals brings, so the crystal may be unstable against one.", "The hull is built from a list of measured and predicted phases of these elements, in the same method. Most of those were relaxed by a learned potential and then loosely by DFT, which in a few left the potential's cell as it was.", "In our tests the cohesive energies of 22 transition metals missed by 0.4 eV per atom on average, and a compound carries its elements' errors in proportion.", "A label such as K1 counts that element's sites, in the structure's order.", "The formation energy is relative to bcc K, hcp Y (ferromagnetic in r²SCAN, unlike the real metal; the moments lower that metal by about 40 meV per Y atom), black P (measured enthalpies usually start from red P or else from white P, which lies higher) and O₂ molecules.", "The gap in r²SCAN is typically 20 to 30% too narrow, by our tests."], "values": {"formation_energy_eV_per_atom": -2.805, "energy_above_hull_meV_per_atom": 21, "cohesive_energy_eV_per_atom": 5.39, "band_gap_eV": 5.73, "gap_is_direct": false, "least_direct_gap_eV": 5.84, "density_g_per_cm3": 3.14, "volume_Å3_per_atom": 14.97, "magnetic_order": "none", "dimensions_of_bonding": 3, "is_polar": false, "nearest_neighbours_Å": {"P–O": 1.5, "Y–O": 2.23, "K–O": 2.54}, "neighbours": {"K1": "12 O (6 at 3.07 and 6 at 3.29 Å)", "K2": "7 O (1 at 2.54 and 6 at 2.86 Å) [3 more O at 3.29 Å]", "Y": "6 O at 2.23 Å [YO₆ octahedron]", "P": "4 O (1 at 1.50 and 3 at 1.56 Å)", "O1": "1 P at 1.50 Å and 4 K (1 at 2.54 and 3 at 3.29 Å)", "O2": "1 P at 1.56 Å, 1 Y at 2.23 Å and 3 K (2 at 2.86 and 1 at 3.07 Å)"}, "shortest_distances_of_other_pairs_Å": {"K–Y": 3.66, "K–K": 3.9}, "lowest_mixture_of_other_formulas": [{"formula": "K3PO4", "space_group": "Pnma", "share_of_atoms": 0.571, "formation_energy_eV_per_atom": -2.393, "structure_is_from": "the Materials Project"}, {"formula": "YPO4", "space_group": "I4_1/amd", "share_of_atoms": 0.429, "formation_energy_eV_per_atom": -3.301, "structure_is_from": "the Materials Project"}], "energy_above_that_mixture_meV_per_atom": -23}, "structure": {"cell": {"a": 5.657, "c": 7.562}, "sites": [["K", "1a", 0, 0, 0], ["K", "2d", "1/3", "2/3", 0.2819], ["Y", "1b", 0, 0, 0.5], ["P", "2d", "1/3", "2/3", 0.7476], ["O", "2d", "1/3", "2/3", 0.9461], ["O", "6i", 0.1853, 0.8147, 0.6724]], "relaxed_in": "r²SCAN", "before_relaxation": {"source": "a calculated one, made by putting other elements into a structure from the Materials Project or the Crystallography Open Database and relaxing it with the learned potential PET-OMat", "space_group": "P-3m1", "cell": {"a": 5.69, "c": 7.814}, "sites": [["K", "1a", 0, 0, 0], ["K", "2d", "1/3", "2/3", 0.2645], ["Y", "1b", 0, 0, 0.5], ["P", "2d", "1/3", "2/3", 0.7407], ["O", "2d", "1/3", "2/3", 0.935], ["O", "6i", 0.1845, 0.8155, 0.6691]]}}, "notes_on_the_results": {"notes": ["Through its 6 O, Y shares corners with 6 P. Through its 4 O, P shares corners with 3 Y. That count leaves out K.", "The crystal lies 21 meV per atom above another structure of this formula, one built by analogy with a form of K₃HoP₂O₈, in space group P2_1/m. That structure has a formation energy of −2.826 eV per atom and 13.9 Å³ per atom, and is listed with 28 atoms in its primitive cell. On its own mesh of k-points, that structure's gap is 5.9 eV in r²SCAN.", "No moments survive from a start with parallel spins.", "The band gap is indirect, from A to Γ. The least direct gap lies at Γ."]}, "run_times": {"relaxation_and_ground_state": ["The learned potential PET-MAD, first guess at the structure, which DFT may not use (14 atoms): 12 s on 4 vCPUs (AMD EPYC).", "r²SCAN single point, 2 runs (14 atoms): 7 s (48 k-points, spin-polarised) and 10 s (240 k-points) on 4 vCPUs (AMD EPYC).", "r²SCAN relaxation (14 atoms, 48 k-points, 6 steps): 12 s on 4 vCPUs (AMD EPYC).", "r²SCAN single point with band energies, 2 runs (14 atoms, 48 k-points): 12 s (bands at 10 k-points) and 18 s (bands at 39 k-points) on 4 vCPUs (Intel Xeon).", "Together these used 4.7 vCPU-minutes."]}}